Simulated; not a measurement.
{"formula": "Zr2TiPd4Sb4", "space_group": "I-42m", "property": "phonon spectrum", "method": {"name": "harmonic phonons by finite displacements in r²SCAN", "program": "The DFT code for the forces and phonopy 4.13 for the interpolation, with our own scripts for the force constants and sums", "known_error": "In our tests of r²SCAN on insulators without moments, the highest optical frequency at Γ, without any longitudinal shift, was typically 1.3% from the measured one (91 crystals) and the entropy at 298 K 1.2% (62), with nine in ten within about 6 and 4%, but one soft polar mode was 30% too low."}, "notes": ["The force constants are from frozen waves at 4 distinct wavevectors, on a superlattice that is at least 12 Å across.", "The LO–TO splitting is from Born charges and ε∞ found by perturbation theory with r²SCAN.", "The optical frequencies at Γ are without the shift of the longitudinal modes.", "The sums over the modes are given whether or not the crystal survives to each temperature, and leave out anharmonicity and thermal expansion.", "An instability between the calculated wavevectors could be missed, as could a weak one to a uniform strain.", "The Debye temperature is that of a Debye spectrum with the same mean frequency, and can lie far from the usual one, which rests on the sound waves.", "The dispersion's lines are in the reciprocal axes of the conventional cell, and run from Γ up to the wave that doubles the primitive cell. A point with * is interpolated, which is least sure for the lowest branches, and can make a real mode imaginary. At ζ = 0 the longitudinal modes have their shift for that direction.", "Wavevectors q are in the reciprocal axes of the conventional cell.", "The values leave out spin–orbit coupling."], "caution": "The crystal's structure or ground state is in some doubt; see the notes after the results.", "structure": {"cell": {"a": 6.287, "c": 12.426}, "sites": [["Zr", "4d", 0, 0.5, 0.25], ["Ti", "2a", 0, 0, 0], ["Pd", "8i", 0.2336, 0.2336, 0.1255], ["Sb", "4c", 0, 0.5, 0], ["Sb", "4e", 0, 0, 0.2634]], "relaxed_in": "r²SCAN", "starting_structure": "a calculated one from the Open Quantum Materials Database"}, "values": {"has_imaginary_modes": false, "highest_frequency_cm-1": 240, "optical_frequencies_at_gamma_cm-1": [95, 95, 95, 103, 103, 116, 118, 122, 122, 141, 146, 146, 147, 149, 149, 158, 175, 181, 181, 181, 198, 199, 208, 212, 212, 222, 222, 230, 231, 231], "highest_longitudinal_frequency_at_gamma_cm-1": 238, "frequencies_at_zone_boundary_cm-1": {"q = (0, 0, 1)": [54, 54, 75, 75, 89, 94, 98, 98, 114, 118, 126, 126, 137, 140, 143, 143, 160, 163, 165, 165, 168, 176, 176, 181, 209, 213, 213, 221, 221, 226, 229, 229, 237], "q = (1/2, 0, 1/2)": [56, 66, 71, 77, 86, 99, 99, 105, 109, 120, 124, 126, 135, 137, 140, 152, 155, 160, 163, 176, 177, 179, 185, 190, 202, 208, 211, 216, 216, 218, 233, 234, 238], "q = (1/2, 1/2, 0)": [62, 64, 70, 84, 86, 86, 89, 90, 106, 121, 137, 138, 138, 141, 145, 157, 164, 166, 166, 174, 176, 181, 185, 191, 204, 207, 208, 208, 210, 216, 235, 237, 240]}, "dispersion_cm-1": {"(ζ, 0, 0)": {"ζ = 0": [0, 0, 0, 95, 95, 95, 103, 103, 116, 118, 122, 122, 141, 146, 146, 147, 149, 150, 158, 175, 181, 181, 183, 198, 199, 208, 212, 219, 222, 222, 230, 231, 238], "ζ = 1/2*": [60, 64, 65, 82, 88, 94, 101, 104, 108, 118, 124, 126, 135, 140, 144, 146, 150, 165, 168, 173, 178, 178, 188, 189, 202, 207, 209, 215, 217, 221, 233, 235, 237], "ζ = 1": [54, 54, 75, 75, 89, 94, 98, 98, 114, 118, 126, 126, 137, 140, 143, 143, 160, 163, 165, 165, 168, 176, 176, 181, 209, 213, 213, 221, 221, 226, 229, 229, 237]}, "(ζ, ζ, 0)": {"ζ = 0": [0, 0, 0, 95, 95, 95, 103, 103, 116, 118, 122, 122, 141, 146, 146, 147, 149, 150, 158, 175, 181, 181, 183, 198, 199, 208, 212, 219, 222, 222, 230, 231, 238], "ζ = 1/4*": [38, 46, 76, 83, 86, 96, 101, 101, 108, 117, 124, 128, 136, 140, 146, 150, 150, 159, 169, 177, 180, 182, 183, 194, 201, 209, 212, 214, 215, 217, 233, 234, 239], "ζ = 1/2": [62, 64, 70, 84, 86, 86, 89, 90, 106, 121, 137, 138, 138, 141, 145, 157, 164, 166, 166, 174, 176, 181, 185, 191, 204, 207, 208, 208, 210, 216, 235, 237, 240]}, "(0, 0, ζ)": {"ζ = 0": [0, 0, 0, 95, 95, 95, 103, 103, 116, 118, 122, 122, 141, 146, 146, 148, 149, 149, 158, 175, 181, 181, 183, 198, 199, 212, 212, 216, 222, 222, 231, 231, 235], "ζ = 1/2*": [33, 33, 59, 89, 89, 92, 99, 99, 116, 118, 124, 124, 142, 143, 143, 147, 154, 158, 158, 172, 176, 179, 179, 182, 212, 212, 212, 219, 221, 221, 230, 230, 236], "ζ = 1": [54, 54, 75, 75, 89, 94, 98, 98, 114, 118, 126, 126, 137, 140, 143, 143, 160, 163, 165, 165, 168, 176, 176, 181, 209, 213, 213, 221, 221, 226, 229, 229, 237]}}, "density_of_states": {"bin_width_cm-1": 20, "percent_of_modes": [0, 1, 3, 7, 11, 8, 11, 13, 13, 7, 17, 10]}, "mean_frequency_cm-1": 153, "mean_frequency_by_element_cm-1": {"Zr": 174, "Ti": 214, "Pd": 145, "Sb": 135}, "debye_temperature_of_the_mean_frequency_K": 294, "widest_gap_cm-1": 0, "zero_point_energy_meV_per_atom": 28.5, "vibrational_free_energy_meV_per_atom": {"50 K": 28, "100 K": 24, "200 K": 4, "298 K": -27, "600 K": -167, "1000 K": -411}, "vibrational_entropy_J_per_K_mol_atoms": {"50 K": 3.5, "100 K": 12.0, "200 K": 25.8, "298 K": 35.1, "600 K": 52.1, "1000 K": 64.7}, "isochoric_heat_capacity_J_per_K_mol_atoms": {"50 K": 7.6, "100 K": 16.8, "200 K": 22.4, "298 K": 23.7, "600 K": 24.6, "1000 K": 24.8}, "isochoric_specific_heat_at_298_K_J_per_g_K": 0.228, "mean_on_site_force_constant_N_per_m": {"Zr": 176, "Ti": 134, "Pd": 148, "Sb": 148}, "rms_displacement_along_one_axis_at_298_K_Å": {"Zr": 0.071, "Ti": 0.077, "Pd": 0.078, "Sb": 0.077}, "rms_displacement_along_one_axis_at_0_K_Å": {"Zr": 0.035, "Ti": 0.043, "Pd": 0.036, "Sb": 0.035}, "rms_displacement_by_axis_at_298_K_Å": {"Zr": {"c": 0.071, "perpendicular to c": 0.071}, "Ti": {"c": 0.076, "perpendicular to c": 0.077}, "Pd": {"c": 0.079, "perpendicular to c": 0.078}, "Sb": {"c": 0.078, "perpendicular to c": 0.077}}}, "ground_state": {"method": "r²SCAN", "program": "dft", "energy_above_hull_meV_per_atom": 6, "magnetic_order": "none"}, "notes_on_the_results": {"notes": ["The zone's boundary is listed only where a wave doubles the cell. The softest mode there has 45% of its kinetic energy on Sb, 35% on Pd and 20% on Zr, and moves the atoms mostly perpendicular to c.", "The spectrum has no gap wider than 6 cm⁻¹.", "The remaining notes are on the crystal's structure and ground state.", "Without spin–orbit coupling, a narrow gap in r²SCAN of a compound of Sb, Te, Hg or Tl can be too wide as well as too narrow."]}, "run_times": {"this_property": ["r²SCAN single point (11 atoms, 256 k-points): 27 s on 4 vCPUs (AMD EPYC).", "r²SCAN single point, 46 runs: from 22 s (11 atoms, 256 k-points) to 77 s (22 atoms, 128 k-points) on 16 vCPUs (AMD EPYC), summing to 42 min.", "r²SCAN DFPT permittivity and Born charges with their ground state (11 atoms, 5×5×5 k-mesh, further k-points of its own for the field's response): 35 s on 16 vCPUs (AMD EPYC).", "phonopy, phonon spectrum and thermal properties from given force constants (11 atoms): 6 s on 4 vCPUs (Intel Xeon).", "phonopy, phonon density of states from given force constants (11 atoms): 3 s on 4 vCPUs (Intel Xeon).", "phonopy, phonon dispersion from given force constants (11 atoms): 1 s on 4 vCPUs (Intel Xeon).", "Together these used 11 vCPU-hours."]}}